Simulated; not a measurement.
{"formula": "CuBO2", "space_group": "I-42d", "property": "point defect", "of": {"defect": "Si on B's site"}, "method": {"name": "HSE06 supercell at one k-point, with the atoms held where r²SCAN left them after a search in PBEsol, and corrected for its size", "program": "VASP 6.6.1, with our DFT code for the band gap and the permittivities, and pydefect 0.10.1 for the correction"}, "notes": ["Charges from +1 to −1 were calculated, in a supercell of 104 atoms whose images lie 9.7 Å apart. There, at one mean-value k-point, away from Γ, VASP relaxed ten defect structures with PBEsol, and then, with r²SCAN, the best at each charge that the defect held. A relaxation stops, often at its first step in the second functional, once it is predicted to gain under 4 meV more in the first or 8 meV in the second, and that gain is counted. One that runs out of steps may have up to 50 meV left. The size correction (after Kumagai and Oba) uses a static permittivity of 9.9 to 11.2 by axis.", "Only the nearest neighbours are listed, so longer bonds may be left out.", "The remaining notes are on the crystal's structure and ground state.", "r²SCAN binds monovalent Cu in oxides too weakly against divalent Cu and the metal, by about 0.1 eV for each Cu atom in our test against measurement. So it makes Cu₂O unstable against CuO and Cu, though the real one is stable.", "r²SCAN puts Cu's and Ag's filled d levels too high, so such a compound's gap is typically 0.8 to 1.5 eV too narrow, and can close."], "caution": "Some of these results are doubtful; see the notes after them.", "values": {"host_band_gap_eV": 2.9, "stable_charges": [1, -1], "further_charges_may_be_stable": true, "transition_levels": [{"charges": "+1/-1", "above_valence_band_eV": 2.77, "below_conduction_band_eV": 0.13}]}, "structure": {"cell": {"a": 4.326, "c": 6.856}, "sites": [["Cu", "4a", 0, 0, 0], ["B", "4b", 0, 0, 0.5], ["O", "8d", 0.3694, 0.25, 0.125]], "relaxed_in": "r²SCAN", "starting_structure": "a guess, made by putting other elements into a known structure and scaling its cell"}, "ground_state": {"method": "r²SCAN", "program": "our DFT code", "energy_above_hull_meV_per_atom": 232, "magnetic_order": "none"}, "notes_on_the_results": {"notes": ["VASP then ran HSE06 on two of the defect's structures and on the perfect cell, with the atoms held. Those are the states that were stable in r²SCAN or might become so, and the hybrid hasn't tested any other charge. The valence-band top is the perfect cell's highest level, moved by r²SCAN's step from its k-point to the true top, and the gap of 2.9 eV is HSE06's by our DFT code.", "As the Fermi level rises through the gap, the defect's charge goes from +1 to −1. (+1/−1) lies 2.77 eV above the valence-band top and 0.13 eV below the conduction-band bottom. It takes more than one electron at once, but there the charge 0 lies 0.06 eV higher by a hydrogen-like estimate, so near that a negative U isn't shown.", "Counting from the valence-band top, the study from r²SCAN's energies, in the same gap, has (+1/−1) at 2.75 eV.", "At a charge of +1, it has 4 O at 1.63 Å, where B had 4 O at 1.49 Å. At a charge of −1, it has 4 O at 1.68 to 1.91 Å, where B had 4 O at 1.49 Å, and lies 0.4 Å off the site.", "HSE06 often makes so wide a gap too narrow, by a few tenths of an eV or, in the widest, by over 2 eV, so levels may lie further from one edge or both than is given, and one just inside the true gap may be missed."], "on_the_method": {"known_error": "Twenty donors' levels were 0.13 eV from measured ones on average, but the eight deeper than 0.1 eV were 0.3 off and the worst 1.2."}}, "run_times": {"this_property": ["Our DFT code, r²SCAN single point (8 atoms, 128 k-points): 5 s on 4 vCPUs (AMD EPYC).", "Our DFT code, HSE06 single point with band energies (8 atoms, 245 k-points, bands at 1 k-point): 13 min on 16 vCPUs (AMD EPYC).", "Our DFT code, r²SCAN single point with band energies (8 atoms, 7×7×7 k-mesh, bands at 4 k-points): 8 s on 4 vCPUs (AMD EPYC).", "Our DFT code, r²SCAN DFPT Γ-point phonons, permittivity and Born charges with their ground state (8 atoms, 7×7×7 k-mesh, further k-points of its own for the field's response): 22 s on 16 vCPUs (AMD EPYC).", "pydefect, finite-size charge corrections, 11 runs: 2 to 4 s each on 4 vCPUs, summing to 27 s.", "Its runs, timed or not, include those on the perfect crystal, and the semilocal search for the defect's structures."]}}